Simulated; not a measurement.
{"material": "amorphous SiO₂/largely crystalline HfO₂ with an oxide layer of 75% Y and 25% Ta", "family": "dipole layers between amorphous silica and largely crystalline hafnia", "design": {"dopant": "Y", "codopant": "Ta", "share": 25}, "added_cations_1e14_per_cm2": {"Ta": 1.81, "Y": 5.44}, "method": "Learned potentials made this structure. NEP89 quenched the two films, and PET-MAD relaxed them, and then, with every mass set to 25 u, melted the middle of the stack at 5000 K, held it at 3200 K for 4.5 ps, cooled it to 1400 K in 9 ps and then to 100 K, and relaxed it. r²SCAN at 500 eV (PAW, Γ point, dipole correction) then relaxed it for up to 12 steps, towards 0.12 eV/Å. Atoms tagged 0 stayed where the potentials put them, and those tagged 2 moved as one body. The undoped stacks' and crystalline oxides' values were calculated beforehand in the DFT code, with the same PAW files. A threshold shift is the vacuum step of a blank, which is the same stack with a layer of HfO₂, less this stack's.", "check_against_measurements": "This method missed its check: for six elements, differences between mean shifts were 0.32 V off, where 0.25 was allowed and predicting no change gives 0.44. That supports a large change's direction, and not its size. The other quantities are unchecked. Measured with Y alone, in other stacks: −0.14 V for 0.1 nm of its oxide, and −0.22 V for 0.7 nm (Zheng et al., IEEE Transactions on Electron Devices, 2022).", "limits": "There is no silicon channel, gate metal or fixed charge, and the layer was put at the interface by hand. The potentials have no explicit long-range electrostatics. PET-MAD's energies favour large dipoles more than r²SCAN's do, so it probably exaggerates differences between layers. The slab's free faces can set its gap. The melt's height is fixed by an assumed volume for each oxide, which the added thickness mostly repeats.", "note": "This is one small glass. Its step scatters from glass to glass by 0.6 to 1.2 V, depending on the layer, so only the mean of many is a prediction. A state's shares are as the DFT code divides it among the atoms, and another division would give other shares.", "zero_of_the_shifts": "The blank only adds HfO₂ to HfO₂, which should shift nothing, yet its vacuum step lies 0.26 ± 0.05 V from that of the stack with no layer, for an unknown cause. So the zero of these shifts is unsure by about that much, and those from the blank were mostly more negative than the measured ones. This layer's mean shift is negative from the blank and positive from the stack with no layer, so the calculation doesn't show which way it moves a threshold.", "threshold_shift_of_all_cells_V": {"mean": -0.205, "standard_error": 0.072, "cells": 128, "mean_from_the_stack_with_no_layer": 0.06}, "r2SCAN": {"vacuum_step_hafnia_less_silica_eV": -0.706, "slab_gap_eV": 4.317, "highest_filled_state_shares": {"O": 0.93, "Si": 0.0, "Hf": 0.01, "Y": 0.05, "Ta": 0.0}, "lowest_empty_state_shares": {"O": 0.39, "Si": 0.01, "Hf": 0.24, "Y": 0.02, "Ta": 0.34}, "threshold_shift_V": -0.912, "largest_force_left_eV_per_angstrom": 1.262, "dopants": {"Ta": {"effective_coordination_number": 5.23, "oxygen_bond_angstrom": 1.971, "share_of_its_oxygens_on_Si": 0.36, "share_of_its_oxygens_on_Hf": 0.45}, "Y": {"effective_coordination_number": 5.42, "oxygen_bond_angstrom": 2.271, "share_of_its_oxygens_on_Si": 0.46, "share_of_its_oxygens_on_Hf": 0.46}}, "Si_O_Si_bridges": 42, "oxygens_on_one_Si": 13, "O_O_bonds": 0}, "structure_from_the_learned_potentials": {"cell_angstrom": [10.5, 10.5, 29.0], "elements": "O O O O O O Si Si O Si Si O Si Si O O O Si O O O O O Si O Si O O O O O O Si O O Si Si Si O Si O O O O Si O O O Si O O Si Si Si O Si O O O Si O Si O O O Si O O O Si O O O Hf O Hf O O Hf O O O O O Hf Hf O O O O O O Hf O Hf O O O O Hf O O O O O O Hf Hf Hf Hf O O Hf O O O Hf Hf O O O Hf O O O Hf Hf Hf O Hf O O O Hf Hf O O Hf O O O O O Hf Y Y O Y O O Ta O O O O O O Y O O O O O Ta Y Y", "tags": "0100101101011100000011111000011001011101100101010000111000100011111111112112211222121222121121121111222111121211222221222121222221211211121121111111111111111111111111", "positions_angstrom": [[6.141, 8.973, 7.321], [10.33, 3.356, 11.974], [9.391, 1.949, 9.081], [10.166, 5.298, 6.275], [0.846, 7.757, 9.911], [6.963, 2.756, 8.434], [8.335, 3.207, 9.21], [0.028, 8.986, 13.839], [1.742, 6.793, 5.503], [4.948, 8.731, 10.292], [8.683, 5.002, 6.881], [8.948, 0.41, 11.088], [8.734, 3.451, 12.242], [2.1, 7.027, 17.125], [5.403, 3.307, 6.476], [3.148, 7.397, 7.68], [1.824, 9.548, 8.004], [3.17, 6.574, 6.275], [3.683, 3.306, 8.454], [4.172, 9.455, 9.07], [5.297, 1.403, 12.86], [8.32, 2.066, 13.009], [8.9, 7.517, 11.055], [3.375, 3.52, 10.096], [4.417, 7.192, 10.263], [0.199, 6.823, 6.025], [8.494, 9.266, 6.597], [4.538, 7.1, 5.547], [6.724, 8.22, 5.026], [3.603, 2.374, 11.222], [2.107, 4.261, 12.879], [7.877, 6.436, 6.66], [0.592, 8.653, 8.591], [1.832, 4.026, 10.271], [10.077, 9.801, 9.074], [9.044, 0.422, 9.506], [0.014, 7.347, 11.237], [5.531, 10.328, 12.817], [7.638, 0.006, 8.835], [7.292, 7.399, 11.214], [0.518, 7.381, 17.076], [3.407, 5.007, 6.527], [8.854, 4.558, 8.455], [0.358, 5.82, 11.571], [5.357, 8.448, 5.964], [8.24, 4.68, 13.169], [4.016, 9.436, 6.306], [2.83, 1.557, 13.718], [8.147, 7.855, 5.815], [7.968, 3.675, 6.196], [6.979, 1.038, 6.488], [7.304, 10.127, 7.309], [3.93, 2.354, 12.869], [5.234, 5.824, 9.908], [5.173, 9.623, 14.237], [4.506, 4.257, 7.442], [0.11, 7.644, 7.427], [5.345, 5.358, 8.356], [6.75, 7.396, 12.737], [3.329, 9.028, 7.755], [9.567, 7.525, 5.047], [6.842, 2.643, 6.824], [8.02, 3.468, 10.771], [7.148, 10.106, 12.719], [4.625, 9.531, 11.694], [8.506, 0.514, 12.612], [4.416, 4.66, 10.644], [1.385, 9.482, 14.551], [6.711, 5.986, 10.576], [1.056, 4.366, 11.669], [0.555, 8.275, 12.449], [9.631, 10.294, 13.482], [10.327, 3.446, 23.972], [3.488, 9.42, 18.129], [1.439, 4.848, 18.508], [10.325, 10.136, 22.447], [5.076, 9.018, 22.16], [4.841, 2.517, 17.965], [5.17, 6.322, 19.824], [5.075, 6.296, 21.96], [5.076, 3.766, 22.15], [6.823, 3.447, 23.97], [3.169, 2.5, 19.827], [8.575, 9.022, 22.154], [4.918, 1.427, 19.83], [6.825, 4.885, 22.44], [10.328, 6.252, 23.912], [10.323, 1.003, 23.924], [6.806, 2.346, 19.726], [1.574, 9.016, 22.155], [10.356, 7.561, 19.93], [3.344, 5.434, 20.344], [1.574, 7.544, 23.544], [3.322, 10.407, 20.157], [3.171, 3.771, 17.906], [8.576, 3.771, 22.158], [6.916, 2.828, 16.496], [10.225, 5.044, 20.319], [7.238, 6.351, 15.192], [6.816, 8.983, 18.657], [5.083, 1.045, 21.963], [8.575, 6.299, 21.958], [3.322, 8.692, 23.974], [6.889, 7.522, 20.125], [5.071, 5.0, 18.263], [2.422, 7.494, 18.709], [6.693, 3.739, 18.269], [1.575, 2.297, 23.549], [8.522, 6.37, 19.752], [5.075, 7.546, 23.547], [10.332, 2.343, 20.136], [6.926, 10.33, 20.337], [10.328, 4.883, 22.441], [3.326, 6.25, 23.916], [1.58, 6.294, 21.958], [10.324, 8.694, 23.971], [3.325, 10.131, 22.446], [10.213, 8.9, 18.455], [6.825, 6.253, 23.915], [6.826, 8.695, 23.973], [8.576, 1.051, 21.963], [1.546, 1.137, 19.726], [1.577, 3.764, 22.154], [8.479, 7.707, 18.186], [3.327, 3.444, 23.971], [3.326, 4.882, 22.441], [8.574, 7.549, 23.542], [5.077, 2.299, 23.545], [3.328, 1.002, 23.915], [8.575, 1.068, 19.825], [1.571, 1.044, 21.966], [6.822, 5.047, 20.238], [4.894, 8.03, 18.779], [6.826, 10.137, 22.448], [10.285, 3.663, 18.68], [10.31, 10.309, 20.249], [1.492, 10.082, 18.287], [8.576, 2.298, 23.549], [8.589, 10.18, 18.343], [7.607, 0.602, 15.29], [6.83, 1.004, 23.923], [8.877, 2.246, 18.051], [6.402, 9.144, 16.679], [1.462, 6.236, 19.946], [5.623, 0.849, 16.308], [3.301, 8.504, 14.388], [6.571, 8.569, 10.313], [9.346, 5.68, 15.079], [3.048, 8.172, 16.454], [2.845, 3.343, 15.901], [2.734, 4.884, 14.632], [9.567, 3.518, 15.566], [10.249, 0.811, 16.094], [8.564, 4.851, 18.277], [2.853, 5.652, 16.672], [3.524, 0.175, 16.474], [9.502, 7.968, 14.578], [6.113, 5.441, 13.639], [4.469, 3.741, 13.613], [5.26, 0.053, 18.408], [3.932, 6.338, 14.184], [1.413, 2.379, 17.979], [1.102, 5.723, 14.724], [8.767, 1.906, 16.101], [1.826, 1.219, 15.649], [7.34, 8.611, 14.845]]}, "structure_after_r2SCAN": {"cell_angstrom": [10.5, 10.5, 29.0], "elements": "O O O O O O Si Si O Si Si O Si Si O O O Si O O O O O Si O Si O O O O O O Si O O Si Si Si O Si O O O O Si O O O Si O O Si Si Si O Si O O O Si O Si O O O Si O O O Si O O O Hf O Hf O O Hf O O O O O Hf Hf O O O O O O Hf O Hf O O O O Hf O O O O O O Hf Hf Hf Hf O O Hf O O O Hf Hf O O O Hf O O O Hf Hf Hf O Hf O O O Hf Hf O O Hf O O O O O Hf Y Y O Y O O Ta O O O O O O Y O O O O O Ta Y Y", "tags": "0100101101011100000011111000011001011101100101010000111000100011111111112112211222121222121121121111222111121211222221222121222221211211121121111111111111111111111111", "positions_angstrom": [[6.141, 8.973, 7.321], [10.368, 3.116, 12.012], [9.391, 1.949, 9.081], [10.166, 5.298, 6.275], [0.848, 7.736, 9.894], [6.963, 2.756, 8.434], [8.334, 3.197, 9.233], [0.055, 8.635, 13.782], [1.742, 6.793, 5.503], [4.956, 8.66, 10.236], [8.683, 5.002, 6.881], [8.979, 0.517, 11.065], [8.784, 3.241, 12.305], [1.849, 6.341, 16.71], [5.403, 3.307, 6.476], [3.148, 7.397, 7.68], [1.824, 9.548, 8.004], [3.17, 6.574, 6.275], [3.683, 3.306, 8.454], [4.172, 9.455, 9.07], [5.433, 1.332, 12.749], [8.485, 1.818, 13.204], [8.898, 7.446, 10.932], [3.386, 3.437, 10.084], [4.398, 7.135, 10.235], [0.199, 6.823, 6.025], [8.494, 9.266, 6.597], [4.538, 7.1, 5.547], [6.724, 8.22, 5.026], [3.7, 2.244, 11.123], [1.99, 4.317, 12.89], [7.877, 6.436, 6.66], [0.592, 8.653, 8.591], [1.827, 3.818, 10.284], [10.077, 9.801, 9.074], [9.053, 0.428, 9.49], [-0.012, 7.131, 11.131], [5.55, 10.241, 12.687], [7.638, 0.006, 8.835], [7.305, 7.281, 11.136], [0.229, 6.627, 16.957], [3.407, 5.007, 6.527], [8.854, 4.558, 8.455], [0.174, 5.542, 11.235], [5.357, 8.448, 5.964], [8.269, 4.39, 13.285], [4.016, 9.436, 6.306], [2.936, 1.309, 13.537], [8.147, 7.855, 5.815], [7.968, 3.675, 6.196], [6.979, 1.038, 6.488], [7.304, 10.127, 7.309], [4.012, 2.177, 12.755], [5.211, 5.762, 9.915], [5.205, 9.506, 14.067], [4.506, 4.257, 7.442], [0.11, 7.644, 7.427], [5.345, 5.358, 8.356], [6.822, 7.225, 12.674], [3.329, 9.028, 7.755], [9.567, 7.525, 5.047], [6.842, 2.643, 6.824], [8.044, 3.321, 10.834], [7.133, 9.97, 12.482], [4.616, 9.485, 11.591], [8.525, 0.288, 12.561], [4.366, 4.619, 10.644], [1.389, 9.335, 14.331], [6.713, 5.872, 10.519], [1.006, 4.208, 11.634], [0.576, 7.782, 12.487], [9.523, 9.776, 13.253], [10.126, 2.713, 23.542], [3.248, 8.77, 17.8], [1.213, 4.304, 17.93], [10.124, 9.403, 22.017], [4.875, 8.285, 21.73], [4.77, 1.907, 17.616], [4.995, 5.67, 19.416], [4.874, 5.563, 21.53], [4.875, 3.033, 21.72], [6.622, 2.714, 23.54], [3.037, 1.846, 19.488], [8.374, 8.288, 21.724], [4.774, 0.769, 19.467], [6.624, 4.152, 22.011], [10.127, 5.519, 23.482], [10.122, 0.27, 23.494], [6.661, 1.675, 19.371], [1.373, 8.283, 21.725], [10.11, 6.895, 19.666], [3.133, 4.665, 19.786], [1.374, 6.811, 23.114], [3.098, 9.73, 19.767], [3.131, 3.297, 17.726], [8.375, 3.038, 21.728], [6.766, 2.662, 15.886], [10.043, 4.32, 19.841], [7.265, 6.179, 15.17], [6.612, 8.338, 18.282], [4.882, 0.312, 21.533], [8.374, 5.565, 21.528], [3.121, 7.959, 23.544], [6.677, 6.845, 19.722], [5.043, 4.376, 17.877], [2.125, 6.942, 18.378], [6.61, 3.111, 17.9], [1.374, 1.564, 23.119], [8.339, 5.723, 19.386], [4.874, 6.812, 23.117], [10.109, 1.657, 19.506], [6.722, 9.648, 19.925], [10.126, 4.15, 22.011], [3.125, 5.516, 23.486], [1.379, 5.56, 21.528], [10.123, 7.96, 23.541], [3.124, 9.397, 22.016], [10.037, 8.286, 18.214], [6.624, 5.52, 23.485], [6.625, 7.961, 23.543], [8.375, 0.318, 21.533], [1.362, 0.54, 19.316], [1.376, 3.031, 21.724], [8.299, 7.091, 17.82], [3.126, 2.71, 23.541], [3.125, 4.149, 22.011], [8.374, 6.815, 23.113], [4.876, 1.566, 23.115], [3.127, 0.268, 23.485], [8.382, 0.444, 19.395], [1.37, 0.311, 21.536], [6.648, 4.357, 19.849], [4.674, 7.374, 18.38], [6.625, 9.403, 22.018], [10.107, 3.054, 17.999], [10.129, 9.629, 19.891], [1.247, 9.533, 17.873], [8.375, 1.565, 23.12], [8.435, 9.551, 17.968], [7.53, 0.17, 15.124], [6.629, 0.271, 23.493], [8.482, 1.658, 17.549], [6.193, 8.642, 16.329], [1.21, 5.581, 19.504], [5.483, 0.349, 16.051], [3.33, 8.368, 14.352], [6.57, 8.447, 10.236], [9.32, 5.571, 15.624], [2.634, 7.66, 16.164], [2.866, 2.97, 15.688], [2.882, 4.647, 14.606], [9.785, 3.342, 15.914], [10.116, 0.724, 15.474], [8.357, 4.339, 17.853], [3.116, 5.214, 16.616], [3.422, -0.501, 16.051], [9.599, 7.714, 14.701], [6.208, 5.241, 13.659], [4.433, 3.588, 13.498], [5.031, -0.593, 18.062], [4.045, 6.12, 14.167], [1.374, 1.792, 17.579], [1.247, 5.572, 15.052], [8.59, 1.711, 15.581], [1.776, 0.843, 15.385], [7.425, 8.388, 14.626]]}, "run_times": ["melt and quench of 2 cells with the learned potential PET-MAD, 64 runs (166 atoms): 3,038 to 5,411 s each on 4 vCPUs (AMD EPYC).", "r²SCAN relaxation, 128 runs (166 atoms): 117 to 782 s each on 16 vCPUs (AMD EPYC, Intel Xeon).", "HSE06 single point, 4 runs (166 atoms): 373 to 841 s each on 16 vCPUs (AMD EPYC, Intel Xeon)."]}